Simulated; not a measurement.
{"formula": "Y3Pd2AuIn3", "space_group": "P-62m", "property": "orbital make-up of the electronic states", "method": {"name": "r²SCAN, with Löwdin's projections of the states", "program": "our DFT code", "known_error": "In our tests on 61 crystals, our DFT code and VASP agreed within 0.05 eV on a centre and 1 point on a share nine times in ten, but another choice of orbitals often changes a share by 10 to 60% of itself, and typically moves a centre by 0.1 eV, or by 0.3 for an early metal's d and 0.7 for a metal's p."}, "notes": ["Our DFT code projects the states on free atoms' orbitals, made orthogonal by Löwdin's method, and our own script averages over energy, so counts and shares are approximate.", "A shell's centre is the mean energy of the middle 80% of its filled states, over all its element's atoms, and its marks are the means around their 10% and 90% points. Its count includes its share of the bonds, so a formally empty shell has one too.", "Energies are from the Fermi level, and states are counted down to −12 eV, or −17 for Y 4d, In 5s and In 5p. A shell may have gaps between its marks, so its centre is a mean and needn't be a level. Weight in a distant band can pull a mark far out, and the centre too.", "Densities of states are of both spins, and are converged to about 5%, except beside narrow peaks and in dips. Those at the Fermi level are averaged over about 0.1 eV, so beside a steep edge they take in its tail.", "The rest of the states lies in shells that aren't named, such as most elements' outer s, or in no orbital, as between the atoms. Most metals' empty p shells aren't projected on, so their neighbours' counts and shares take in part of that weight.", "The d shell of Y is wide enough to take in part of the neighbours' states, so its weight in the filled states and at the Fermi level can be too high.", "These states are calculated without spin–orbit coupling, which would split Au 5d and In 5p."], "structure": {"cell": {"a": 7.784, "c": 3.794}, "sites": [["Y", "3f", 0.4046, 0, 0], ["Pd", "2d", "1/3", "2/3", 0.5], ["Au", "1a", 0, 0, 0], ["In", "3g", 0.7301, 0, 0.5]], "relaxed_in": "r²SCAN", "starting_structure": "a calculated one from the Open Quantum Materials Database"}, "values": {"filled_shells": {"Y 4d": {"electrons_per_atom": 2.0, "centre_eV": -2.21, "lower_mark_eV": -5.6, "upper_mark_eV": -0.2}, "Pd 4d": {"electrons_per_atom": 9.3, "centre_eV": -3.25, "lower_mark_eV": -3.9, "upper_mark_eV": -2.3}, "Au 5d": {"electrons_per_atom": 9.5, "centre_eV": -5.18, "lower_mark_eV": -6.2, "upper_mark_eV": -4.1}, "In 5s": {"electrons_per_atom": 1.2, "centre_eV": -5.79, "lower_mark_eV": -7.9, "upper_mark_eV": -2.0}, "In 5p": {"electrons_per_atom": 2.4, "centre_eV": -2.39, "lower_mark_eV": -5.8, "upper_mark_eV": -0.3}}, "states_at_the_fermi_level_per_eV_per_atom": 0.57, "mean_states_per_eV_per_atom_in_ranges_from_the_fermi_level": {"−1.5 to 0 eV": 0.53, "−0.3 to 0 eV": 0.71, "0 to 0.3 eV": 0.41, "0 to 1.5 eV": 0.43}, "shares_at_the_fermi_level_percent": {"Y 4d": 47, "In 5p": 33, "Pd 4d": 5, "In 5s": 1, "Au 5d": 1, "the rest": 11}, "states_at_the_fermi_level_per_eV_per_atom_of_its_element": {"Y 4d": 0.82, "Pd 4d": 0.14, "Au 5d": 0.067, "In 5s": 0.024, "In 5p": 0.57}}, "ground_state": {"method": "r²SCAN", "program": "our DFT code", "energy_above_hull_meV_per_atom": 32, "magnetic_order": "none"}, "notes_on_the_results": {"notes": ["Within 1.5 eV of the Fermi level the density of states, per eV and atom and averaged over about 0.1 eV, is highest (0.82) at +1.45 eV. Within 1.5 eV of the Fermi level it is lowest (0.23) at +0.75 eV."]}, "run_times": {"this_property": ["Our DFT code, r²SCAN single point with density of states (9 atoms, 324 k-points, 1,700-point k-mesh for the density of states): 26 s on 16 vCPUs (AMD EPYC)."]}}